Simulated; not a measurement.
{"formula": "Ga2Se2S", "space_group": "Cc", "property": "infrared spectrum", "method": {"name": "r²SCAN, from the harmonic vibrations at Γ and the Born charges", "program": "dft", "known_error": "In our tests of r²SCAN on 200 measured infrared and Raman lines of 41 crystals, half of the frequencies were within 1.6% and nine in ten within 7%, soft ones worst, but no intensity was compared with a measurement."}, "notes": ["By symmetry, the optical modes are 13A′ + 14A″, seen in both Raman and infrared spectra.", "Only a few kinds of bond are examined in naming a mode's motion, so it may also stretch others.", "The lines are at their harmonic, transverse frequencies. Stability away from Γ wasn't calculated. Intensities are areas, averaged over directions and for a mole of the formula as it's written. A relative one has the largest as 100. Brackets give the direction of the field that is absorbed. Only the main shares of the kinetic energy are given.", "The remaining notes are on the crystal's structure and ground state.", "The gap in r²SCAN is typically 20 to 30% too narrow, by our tests."], "structure": {"cell": {"a": 11.644, "b": 6.607, "c": 7.24, "beta": 120.56}, "sites": [["Ga", "4a", 0, 0.0718, 0], ["Ga", "4a", 0.1558, 0.4101, 0.482], ["Se", "4a", 0.2063, 0.0881, 0.6332], ["Se", "4a", 0.3614, 0.3937, 0.1094], ["S", "4a", 0.0328, 0.4127, 0.107]], "relaxed_in": "r²SCAN", "starting_structure": "a calculated one from the Open Quantum Materials Database"}, "values": {"infrared_active_lines": 27, "strongest_line_cm-1": 314, "its_intensity_km_per_mol": 277, "total_intensity_km_per_mol": 1300, "highest_polar_longitudinal_frequency_cm-1": 349, "lines": [{"frequency_cm-1": 58, "symmetry": "A′ (⊥ b)", "relative_intensity": 6, "raman_active": true, "kinetic_energy": "Se 71%, Ga 23%"}, {"frequency_cm-1": 66, "symmetry": "A′ (⊥ b)", "relative_intensity": 2, "raman_active": true, "kinetic_energy": "Se 59%, Ga 39%"}, {"frequency_cm-1": 66, "symmetry": "A″ (∥ b)", "relative_intensity": 0, "raman_active": true, "kinetic_energy": "Se 54%, Ga 41%"}, {"frequency_cm-1": 77, "symmetry": "A″ (∥ b)", "relative_intensity": 2, "raman_active": true, "kinetic_energy": "Se 75%, Ga 24%"}, {"frequency_cm-1": 92, "symmetry": "A″ (∥ b)", "relative_intensity": 0, "raman_active": true, "kinetic_energy": "Ga 54%, Se 37%"}, {"frequency_cm-1": 98, "symmetry": "A′ (⊥ b)", "relative_intensity": 0, "raman_active": true, "kinetic_energy": "Ga 53%, Se 39%"}, {"frequency_cm-1": 109, "symmetry": "A″ (∥ b)", "relative_intensity": 0, "raman_active": true, "kinetic_energy": "Se 67%, Ga 31%"}, {"frequency_cm-1": 111, "symmetry": "A′ (⊥ b)", "relative_intensity": 0, "raman_active": true, "kinetic_energy": "Ga 57%, Se 37%"}, {"frequency_cm-1": 124, "symmetry": "A′ (⊥ b)", "relative_intensity": 7, "raman_active": true, "kinetic_energy": "Ga 58%, Se 30%"}, {"frequency_cm-1": 131, "symmetry": "A″ (∥ b)", "relative_intensity": 7, "raman_active": true, "kinetic_energy": "Ga 54%, Se 41%"}, {"frequency_cm-1": 152, "symmetry": "A″ (∥ b)", "relative_intensity": 0, "raman_active": true, "kinetic_energy": "Ga 49%, S 44%"}, {"frequency_cm-1": 172, "symmetry": "A′ (⊥ b)", "relative_intensity": 1, "raman_active": true, "kinetic_energy": "Se 51%, S 29%, Ga 20%"}, {"frequency_cm-1": 207, "symmetry": "A″ (∥ b)", "relative_intensity": 7, "raman_active": true, "kinetic_energy": "Se 82%, Ga 16%", "motion": "stretches Ga–Se"}, {"frequency_cm-1": 214, "symmetry": "A″ (∥ b)", "relative_intensity": 0, "raman_active": true, "kinetic_energy": "Se 63%, Ga 34%", "motion": "stretches Ga–Se"}, {"frequency_cm-1": 217, "symmetry": "A′ (⊥ b)", "relative_intensity": 46, "raman_active": true, "kinetic_energy": "Se 63%, Ga 33%", "motion": "stretches Ga–Se"}, {"frequency_cm-1": 224, "symmetry": "A′ (⊥ b)", "relative_intensity": 43, "raman_active": true, "kinetic_energy": "Se 64%, Ga 33%", "motion": "stretches Ga–Se"}, {"frequency_cm-1": 233, "symmetry": "A″ (∥ b)", "relative_intensity": 0, "raman_active": true, "kinetic_energy": "Ga 71%, Se 26%", "motion": "stretches Ga–Se"}, {"frequency_cm-1": 247, "symmetry": "A′ (⊥ b)", "relative_intensity": 27, "raman_active": true, "kinetic_energy": "Ga 51%, S 31%, Se 18%", "motion": "stretches Ga–Se"}, {"frequency_cm-1": 260, "symmetry": "A″ (∥ b)", "relative_intensity": 1, "raman_active": true, "kinetic_energy": "Ga 47%, S 38%"}, {"frequency_cm-1": 273, "symmetry": "A″ (∥ b)", "relative_intensity": 1, "raman_active": true, "kinetic_energy": "Ga 54%, Se 37%", "motion": "stretches Ga–Se"}, {"frequency_cm-1": 277, "symmetry": "A″ (∥ b)", "relative_intensity": 39, "raman_active": true, "kinetic_energy": "Ga 47%, Se 43%", "motion": "stretches Ga–Se"}, {"frequency_cm-1": 278, "symmetry": "A′ (⊥ b)", "relative_intensity": 48, "raman_active": true, "kinetic_energy": "Ga 57%, Se 39%", "motion": "stretches Ga–Se"}, {"frequency_cm-1": 283, "symmetry": "A′ (⊥ b)", "relative_intensity": 26, "raman_active": true, "kinetic_energy": "S 41%, Ga 35%, Se 24%", "motion": "stretches Ga–S and Ga–Se"}, {"frequency_cm-1": 303, "symmetry": "A′ (⊥ b)", "relative_intensity": 74, "raman_active": true, "kinetic_energy": "S 64%, Ga 31%", "motion": "stretches Ga–S"}, {"frequency_cm-1": 314, "symmetry": "A″ (∥ b)", "relative_intensity": 100, "raman_active": true, "kinetic_energy": "S 85%", "motion": "stretches Ga–S"}, {"frequency_cm-1": 317, "symmetry": "A′ (⊥ b)", "relative_intensity": 25, "raman_active": true, "kinetic_energy": "S 70%, Ga 24%", "motion": "stretches Ga–S"}, {"frequency_cm-1": 325, "symmetry": "A″ (∥ b)", "relative_intensity": 2, "raman_active": true, "kinetic_energy": "S 77%, Ga 19%", "motion": "stretches Ga–S"}]}, "ground_state": {"method": "r²SCAN", "program": "dft", "energy_above_hull_meV_per_atom": 15, "magnetic_order": "none"}, "notes_on_the_results": {"notes": ["The Born charges, as means over directions and each element's atoms, are 2.65 for Ga, −1.60 for Se and −2.11 for S. A line's dipole needn't follow from the mean Born charges, since their principal values run from −2.39 to −0.61 for Se and from −2.76 to −1.07 for S.", "The remaining notes are on the crystal's structure and ground state.", "Another structure of this formula, one from OQMD in space group Cc too but with its atoms arranged differently, lies 11 meV per atom below the crystal."]}, "run_times": {"this_property": ["r²SCAN DFPT Γ-point phonons, permittivity and Born charges with their ground state (10 atoms, 4×4×4 k-mesh, 6×6×6 k-mesh for the density and further k-points of its own for the field's response): 4.8 min on 16 vCPUs (Intel Xeon)."]}}